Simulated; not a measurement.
{"formula": "K2In2RuO6", "space_group": "C2/m", "property": "refractive index and optical absorption", "method": {"name": "r²SCAN by independent particles, moved to HSE06's gap, without excitons, local fields, phonons or spin–orbit coupling", "program": "dft", "known_error": "We have no test on magnets, and in our tests on 54 other crystals with direct gaps over 1.2 eV, it missed the refractive index measured below the gap by 3% on average."}, "notes": ["Spin–orbit coupling, which is left out, may change the gap and this spectrum.", "The onsets share the error of HSE06's gap. In our one test on a magnet of a 4d or 5d metal HSE06's gap was about 2 eV wider than the measured one, and in 44 magnetic insulators of 3d metals it missed by 0.7 eV on average.", "Coordinates of k are in the reciprocal axes of the conventional cell.", "The remaining notes are on the crystal's structure and ground state.", "r²SCAN can choose the wrong magnetic order, or give one to a crystal that really has none."], "caution": "Some of these results are doubtful; see the notes after them.", "structure": {"cell": {"a": 5.615, "b": 9.552, "c": 6.437, "beta": 106.62}, "sites": [["K", "4g", 0, 0.1677, 0], ["In", "4h", 0, 0.3356, 0.5], ["Ru", "2c", 0, 0, 0.5], ["O", "4i", 0.2516, 0, 0.326], ["O", "8j", 0.2113, 0.1556, 0.6725]], "relaxed_in": "r²SCAN", "starting_structure": "a calculated one from the Alexandria database"}, "values": {"refractive_index_at_long_wavelengths": 2.31, "electronic_permittivity": 5.47, "refractive_index_at_589_nm": 3.23, "refractive_index_at_589_nm_by_polarisation": {"at 32° from a": 4.39, "perpendicular to the ab plane": 1.86, "at 32° from b": 3.43}, "birefringence_at_long_wavelengths": 0.974, "birefringence_at_589_nm": 2.526, "abbe_number": null, "onset_of_direct_absorption_at_1_per_μm_eV": 1.93, "onset_above_band_gap_eV": 0.03, "onset_of_direct_absorption_at_10_per_μm_eV": 1.96, "direct_absorption_at_589_nm_per_μm": 34, "efficiency_of_an_ideal_solar_cell_0.5_μm_thick_by_direct_absorption_percent": 20.0}, "ground_state": {"method": "r²SCAN", "program": "dft", "energy_above_hull_meV_per_atom": 32, "magnetic_order": "ferromagnetic", "kind_of_order_is_decided_in_this_method": false}, "notes_on_the_results": {"notes": ["Every transition is moved up by 1.64 eV, which makes the least direct gap 1.93 eV, as in HSE06. The band gap in HSE06 is 1.90 eV, and without phonons nothing is absorbed between the two.", "The transition across r²SCAN's least direct gap, at a point near k = (0.26, 0.77, −0.18), is weak: its Kane energy 2|p|²/m is 0.30 eV, as a mean over polarisations. No transition at that point up to 3.0 eV higher has a mean Kane energy of 1 eV. But absorption is strong just above that gap, so the transition across the least direct gap doesn't describe the edge.", "Some polarisation reaches 1 per μm at 1.93 eV, but from 2.89 to 3.95 eV none does, and only at 4.10 eV do they all. The first polarisation lies at 32° from a and the last nearly perpendicular to the ab plane, 89° apart. In between, the strongest absorption falls back to 0.00 per μm, at 3.09 eV.", "Up to 9 eV, the mean ε₂, smoothed by 0.1 eV, has peaks of 12 at 2.1 eV, 1.7 at 4.7 eV and 5.7 at 7.9 eV.", "Light of 589 nm lies above the direct gap, so the index there is the real part of a complex one, which we haven't tested and which can change fast with the wavelength. The mean index doesn't rise from 656 nm to 486, where it is 3.37 and 1.26, so it has no Abbe number.", "The mean indices, the absorption, its onsets and the efficiency are from n and k averaged over the three principal polarisations, whose permittivities are the eigenvalues of the complex tensor. The electronic permittivity is the mean of those eigenvalues in the static limit, and so needn't be the mean index squared. At 589 nm the three polarisations have indices of 1.86, 3.43 and 4.39, and coefficients 4πk/λ of 0.11, 5.5 and 96 per μm. The onsets that are given for single polarisations are for linear ones, which needn't be these. Where the polarisations differ much, a real film or powder can be far from their mean, depending on its grains' size and orientation. Strong transitions at lower photon energies push at least one polarisation's ε₁ near or below zero there. Local fields and those transitions' lifetimes would move and weaken that resonance, so the values at this wavelength are only rough.", "Sunlight (AM1.5G) offers 17.1 mA/cm² above the band gap of 1.90 eV, of which a film 500 nm thick on a mirror, with no reflection at its front, absorbs 13.7. With only the radiative loss of a perfect absorber with that gap, a film's efficiency would be 20.0%. That is as uncertain as the absorption near the edge.", "At photon energies where a polarisation has a negative ε₁ and an ε₂ under 0.05, it reflects light and hardly absorbs it, so its k counts as zero in the absorption, the onsets and the efficiency. That holds for a uniform film, and for these smeared lines, which have no far tails. Lines with tails could absorb much of that light, and so could a film of very fine grains, unless all three ε₁ are negative. Counting that k would raise the efficiency from 20.0 to 21.4%.", "The shift exceeds the gap that it corrects, so the strength of the absorption near the edge is uncertain. Where that absorption is strong, the index is uncertain too, even at long wavelengths. In a magnet one shift for all transitions is crude, and those within an ion's own shell, which colour many such crystals, are missing. Its magnetic order, with its orbitals, has less symmetry than the given structure, and so adds to any difference between polarisations. Domains, or warmth, would average that part out.", "HSE06 can hold up moments and open a false gap in a compound of a 4d or 5d metal that is really a metal, as many ruthenates and molybdates are.", "The remaining notes are on the crystal's structure and ground state.", "The magnetic order is undecided, since an order that lay near or below parallel spins in rougher runs has no final run on this structure.", "The gap depends on the magnetic order: on the k-points of the final runs in r²SCAN, an order with opposed spins at +10.2 meV per Ru has a gap about 0.4 eV wider than the given order's.", "A distortion to a lower symmetry strains the crystal by up to 0.9% and shifts atoms by up to 0.02 Å, which is averaged out in the structure that is given.", "Without a U, the gap in r²SCAN of a compound with moments on an open d shell can be several times too narrow.", "The ground state leaves out spin–orbit coupling, which is strong on Ru, and can change or remove the moments, and with them the order and any gap."]}, "run_times": {"this_property": ["HSE06 single point with band energies (11 atoms, 48 k-points, bands at 10 k-points, spin-polarised): 40 s on 16 vCPUs (Intel Xeon).", "r²SCAN single point with independent-particle optics (11 atoms, 245 k-points, 90 bands, k·p interpolation between the k-points, spin-polarised): 60 s on 16 vCPUs (Intel Xeon).", "r²SCAN single point with independent-particle optics (11 atoms, 245 k-points, 1 k-point for the optics, 19 empty bands, spin-polarised): 35 s on 16 vCPUs (Intel Xeon).", "Together these used 36 vCPU-minutes."]}}